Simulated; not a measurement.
{"formula": "AuTeI", "space_group": "P2_1/c", "property": "relaxed structure and ground state", "method": {"name": "vdW-DF3-opt2", "program": "VASP 6.6.1", "in_general": "The crystal is relaxed with density functional theory in VASP, a plane-wave PAW code, using vdW-DF3-opt2, a nonlocal van der Waals functional, with spin. DFT starts from a learned potential's guess (PET-MAD or PET-OMat) where that lies near the starting structure, and from the starting structure too where the guess goes far. A few collinear magnetic orders are tried wherever a moment survives, and the relaxation keeps the starting symmetry unless such an order lowers it. All this is at 0 K, for perfectly ordered crystals, without zero-point energy, spin–orbit coupling or a Hubbard U. VASP gives the energies, forces and stresses, and our own optimiser moves the atoms and the cell, with the stress corrected for the finite cutoff.", "caveats": ["Spin–orbit coupling, which is left out, may narrow this gap. In our tests on 207 iodides, pooled over methods from PBE and r²SCAN to hybrids and G₀W₀, it took 0.2 eV off the gap in the median, and up to 0.5."]}, "structure": {"cell": {"a": 7.108, "b": 7.644, "c": 7.405, "beta": 105.51}, "sites": [["Au", "4e", 0.0289, 0.138, 0.2682], ["Te", "4e", 0.186, 0.635, 0.9859], ["I", "4e", 0.3258, 0.0894, 0.1069]], "relaxed_in": "vdW-DF3-opt2", "starting_structure": "a measured one from the Crystallography Open Database", "before_relaxation": {"space_group": "P2_1/c", "cell": {"a": 7.313, "b": 7.624, "c": 7.255, "beta": 106.26}, "sites": [["Au", "4e", 0.0346, 0.1395, 0.263], ["Te", "4e", 0.172, 0.6301, 0.991], ["I", "4e", 0.3242, 0.0857, 0.1108]]}}, "values": {"volume_Å3_per_atom": 32.31, "density_g_per_cm3": 7.73, "formation_energy_eV_per_atom": -0.091, "band_gap_eV": 0.74, "least_direct_gap_eV": 0.77, "magnetic_order": "none"}, "measured": ["Measured at an unlisted temperature: a = 7.313 Å, b = 7.624 Å, c = 7.255 Å and β = 106.26° (Fenner and Mootz, Journal of Solid State Chemistry, 1978; COD 1510182). The relaxed volume is 0.2% smaller. In the measured cell, the relaxed fractional coordinates put every atom within 0.13 Å of its measured place. One Te atom's nearest Te in the measured crystal lies at 3.23 Å, and in the relaxed one those two lie 3.40 Å apart. Either the calculation or the measurement may be at fault, since published coordinates are often much less sure than the cell."], "notes_on_the_results": {"notes": ["Relaxed AuTeI: space group P2_1/c, 12 atoms in the primitive cell, 32.31 Å³ per atom, 7.73 g/cm³", "Neighbours: Au has 3 Te (1 at 2.67, 1 at 2.69 and 1 at 2.71 Å) and 2 I at 2.71 and 3.50 Å [AuTe₃I square, angles 79 to 99°; 1 more I at 3.65 Å]. Te has 3 Au (1 at 2.67, 1 at 2.69 and 1 at 2.71 Å). I has 2 Au at 2.71 and 3.50 Å (81° apart). The shortest Au–Au distance is 3.85 Å.", "The strongest bonds, judged by their lengths, form layers, and the shortest contact between those is I–I at 3.55 Å.", "DFT ends in this structure both from the starting structure and from a learned potential's guess.", "Formation energy: −0.091 eV per atom, from fcc Au (space group Fm-3m), trigonal Te (space group P3_121) and solid I₂ (space group Cmce).", "Magnetism: no moments survive from a start with parallel spins.", "Band gap (vdW-DF3-opt2): 0.74 eV, indirect, from a point near k = (0.44, 0, −0.02) to a point near k = (0.51, 0, −0.26). At their nearest, the two edges' k-points lie 0.21 Å⁻¹ apart. The least direct gap is 0.77 eV, at the zone-boundary point k = (0.5, 0, 0). Spin–orbit coupling, which is left out, may narrow this gap. In our tests on 207 iodides, pooled over methods from PBE and r²SCAN to hybrids and G₀W₀, it took 0.2 eV off the gap in the median, and up to 0.5. Here k is in the reciprocal axes of the conventional cell."]}, "run_times": {"this_calculation": ["VASP, vdW-DF3-opt2 single point, 4 runs (12 atoms): from 77 s (16 k-points, spin-polarised, light settings) to 9.9 min (64 k-points) on 16 vCPUs (AMD EPYC), summing to 15 min.", "The learned potential PET-OMat, finite-difference Hessian to precondition DFT's relaxation, 5 runs (12 atoms): 9 to 11 s each on 4 vCPUs (AMD EPYC), summing to 50 s.", "VASP, vdW-DF3-opt2 relaxation, 5 runs (12 atoms): from 3.3 min (8 k-points, 6 steps) to 8.3 min (24 k-points, 9 steps) on 16 vCPUs (AMD EPYC), summing to 23 min.", "VASP, vdW-DF3-opt2 single point with band energies (12 atoms, 60 k-points, bands at 187 k-points): 9.9 min on 16 vCPUs (AMD EPYC).", "Together these used 13 vCPU-hours."]}}